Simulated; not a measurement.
{"formula": "BiSbSe3", "space_group": "Pnma", "property": "point defect", "of": {"defect": "Sb vacancy"}, "method": {"name": "r²SCAN+rVV10 supercell at one k-point, searched from several starting structures in PBEsol, corrected for its size, and set against HSE06's band edges", "program": "VASP 6.6.1, with our DFT code for the band edges and the permittivity, and pydefect 0.10.1 for the correction", "known_error": "This sort of defect wasn't checked systematically, but donors' levels deeper than 0.1 eV were 0.4 eV from measured ones on average, and anion vacancies' 0.6 eV; formation energies were 0.5 eV off for Schottky and Frenkel pairs, nearly all in halides, and a like calculation of neutral oxygen vacancies was 0.8 eV off."}, "notes": ["Charges from +1 to −3 were calculated, in a supercell of 60 atoms whose images lie 11.6 Å apart. There, at one mean-value k-point, away from Γ, VASP relaxed 29 defect structures with PBEsol, and then, with r²SCAN+rVV10, the best at each charge that the defect held. A relaxation stops, often at its first step in the second functional, once it is predicted to gain under 4 meV more in the first or 8 meV in the second, and that gain is counted. One that runs out of steps may have up to 50 meV left. The size correction (after Kumagai and Oba) uses a static permittivity of 16 to 128 by axis.", "At a charge of −1 or above, the vacancy's holes can bond the anions around it in many ways. So further starting structures brought those anions together, or moved one towards the empty site. The most promising new structures, if any, were also relaxed in r²SCAN+rVV10, and count where it finds them clearly lower. A still lower one isn't ruled out.", "Only the nearest neighbours are listed, so longer bonds may be left out.", "The remaining notes are on the crystal's structure and ground state.", "The ground state's band edges weren't searched for again with spin–orbit coupling, so its gap with that may be too wide. The ground state's two gaps alone don't show whether spin–orbit coupling has inverted the bands.", "Without spin–orbit coupling, the gap in r²SCAN+rVV10 of a compound of Pb, Bi or Po can be far wider than the real one, as it is in PbTe and Bi₂Te₃.", "With spin–orbit coupling a gap in r²SCAN+rVV10 is usually too narrow, unless the bands are inverted, so it needn't be nearer the real one than the gap without."], "caution": "Some of these results are doubtful; see the notes after them.", "structure": {"cell": {"a": 11.902, "b": 4.065, "c": 11.578}, "sites": [["Bi", "4c", 0.0098, 0.25, 0.1671], ["Sb", "4c", 0.3517, 0.25, 0.9546], ["Se", "4c", 0.0543, 0.25, 0.6293], ["Se", "4c", 0.2105, 0.25, 0.3049], ["Se", "4c", 0.3728, 0.25, 0.5556]], "relaxed_in": "r²SCAN+rVV10", "starting_structure": "a calculated one from the Materials Project"}, "values": {"host_band_gap_eV": 1.34, "stable_charges": [1, -3], "further_charges_may_be_stable": true, "transition_levels": [{"charges": "+1/-3", "above_valence_band_eV": 0.66, "below_conduction_band_eV": 0.68}], "formation_energy_with_fermi_level_at_valence_band_top_eV": {"+1": 0.5, "-1": 1.91, "-3": 3.14}, "formation_energy_with_fermi_level_in_mid_gap_eV": 1.13, "growth_for_these_energies": {"favours_the_defect": "most", "chemical_potentials_from_elements_at_0_K_eV": {"Sb": -0.71}, "in_equilibrium_with": ["the phases into which the crystal would decompose, in its place", "solid Sb₂Se₃ from the Materials Project", "solid SbSe₂ (structure by analogy)"]}, "opposite_growth": {"chemical_potentials_from_elements_at_0_K_eV": {"Sb": 0.0}, "in_equilibrium_with": ["the phases into which the crystal would decompose, in its place", "elemental Sb"], "adds_to_formation_energy_eV": 0.71}}, "ground_state": {"method": "r²SCAN+rVV10", "program": "our DFT code", "energy_above_hull_meV_per_atom": 5, "magnetic_order": "none"}, "notes_on_the_results": {"notes": ["Aligned by the mean electrostatic potential, HSE06's valence-band top lies 0.18 eV below r²SCAN+rVV10's, and its conduction-band bottom 0.10 eV above r²SCAN+rVV10's, whose gap is 1.06 eV with the supercell's settings. These values leave out spin–orbit coupling, which narrows the ground state's gap by 0.29 eV. Unless it is said below, a deep level stays put while those edges move, so its depth changes by that edge's shift.", "The level (+1/−3) takes more than one electron at once (negative U), and there the charge 0 lies 0.67 eV higher by a hydrogen-like estimate, −1 lies 0.10 eV higher and −2 lies 0.51 eV higher with its hole self-trapped (and its self-interaction taken out).", "At a charge of −3, its 5 nearest Se (at first 2.60 to 3.08 Å away) move by up to 0.1 Å outwards and 0.1 Å inwards. At a charge of +1, one Se atom nearby moves 2.3 Å, into the empty site, and then has 2 Se at 2.48 Å.", "At a charge of −1 it or the atoms near it can rearrange, but the best such structure that was found misses being stable by 0.10 eV where it comes nearest: one Se atom nearby moves 1.2 Å towards the site, and then has 1 Se at 2.38 Å and 1 Sb at 2.84 Å.", "These energies put the crystal 5 meV per atom above its competing phases of other formulas, which is within the functional's error, so it is taken as level with them, which narrows the chemical potentials' range or fixes them.", "These further numbers aren't settled. The distortion that traps the hole costs 0.59 eV, so that its light would peak at 0.59 eV.", "With the Fermi level at the valence-band top, Se on Sb's site and a distant vacancy of Se together cost 0.7 eV less, so there this vacancy may turn into such a pair.", "With the Fermi level at the valence-band top, the formation energy is 2.99 eV at a charge of −2. By these runs that charge is never stable.", "With the Fermi level less than 0.29 eV below the conduction-band bottom its energy is below zero, so it would form until it had pushed the Fermi level back."]}, "run_times": {"this_property": ["Our DFT code, r²SCAN single point (20 atoms, 20 k-points): 20 s on 4 vCPUs (Intel Xeon 6975P-C).", "Our DFT code, r²SCAN single point (20 atoms, 84 k-points): 15 s on 16 vCPUs (AMD EPYC).", "Our DFT code, r²SCAN single point with band energies, 3 runs (20 atoms, 20 k-points): from 13 s (bands at 22 k-points) to 21 s (bands at 54 k-points) on 16 vCPUs (AMD EPYC), summing to 50 s.", "Our DFT code, r²SCAN single point with band energies, 3 runs (20 atoms): from 18 s (20 k-points, bands at 10 k-points) to 28 s (32 k-points, bands at 4 k-points) on 4 vCPUs, summing to 72 s.", "Our DFT code, HSE06 single point with band energies (20 atoms, 32 k-points, bands at 3 k-points): 4.4 min on 32 vCPUs (AMD EPYC).", "Our DFT code, r²SCAN DFPT Γ-point phonons, permittivity and Born charges with their ground state (20 atoms, 40 k-points, further k-points of its own for the field's response): 49 min on 4 vCPUs (AMD EPYC 7R43).", "pydefect, finite-size charge corrections, 38 runs: 2 to 4 s each on 4 vCPUs, summing to 1.8 min.", "Its runs, timed or not, include those on the perfect crystal, and any on an element, but not those behind its hull of competing phases."]}}